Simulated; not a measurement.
{"formula": "TcH3C2O2Cl2", "space_group": "P-1", "property": "a calculation that gave no result", "of": {"calculation": "a fit to the energies of spin orders", "settings": {"transition": "Néel"}}, "method": {"name": "a fit to the energies of spin orders, for the crystal as relaxed in r²SCAN+rVV10", "program": "The DFT code for the ground state"}, "notes": ["The remaining notes are on the crystal's structure and ground state.", "Without a U, the gap in r²SCAN+rVV10 of a compound with moments on an open d shell can be several times too narrow.", "r²SCAN+rVV10 can choose the wrong magnetic order, or give one to a crystal that really has none."], "structure": {"cell": {"a": 6.096, "b": 6.379, "c": 8.077, "alpha": 111.21, "beta": 97, "gamma": 108.58}, "sites": [["Tc", "2i", 0.1638, 0.0239, 0.4586], ["H", "2i", 0.2379, 0.7792, -0.031], ["H", "2i", 0.5219, 0.7583, 0.9555], ["H", "2i", 0.3416, 0.6225, 0.0777], ["C", "2i", 0.2158, 0.432, 0.7895], ["C", "2i", 0.3398, 0.6641, 0.9578], ["O", "2i", 0.0068, 0.6922, 0.2401], ["O", "2i", 0.3324, 0.3535, 0.6783], ["Cl", "2i", 0.135, 0.2025, 0.2613], ["Cl", "2i", 0.355, 0.8554, 0.6101]], "relaxed_in": "r²SCAN+rVV10", "starting_structure": "a measured one from the Crystallography Open Database"}, "ground_state": {"method": "r²SCAN+rVV10", "program": "dft", "energy_above_hull_meV_per_atom": 75, "magnetic_order": "antiferromagnetic"}, "notes_on_the_results": {"notes": ["The calculation in r²SCAN+rVV10 gave no ordering temperature. The couplings were to be fitted to the energies of collinear orders. 17 runs were made, in cells of up to 40 atoms, of which 11 are left out, for moments that changed their sizes or directions. The k-meshes have 16 to 48 points. That leaves too few to fix the couplings, so there are no values. Spins that turn over or change size with their order don't follow a Heisenberg model."]}, "run_times": {"this_calculation": ["r²SCAN+rVV10 single point, 28 runs (spin-polarised): from 9 s to 32 s (both of those: 40 atoms, 24 k-points) on 16 vCPUs (AMD EPYC), summing to 7.2 min."]}}